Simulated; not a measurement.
{"formula": "Ag4AuGa3", "space_group": "I4/mmm", "property": "Mössbauer parameters", "of": {"nucleus": "197Au"}, "method": {"name": "r²SCAN", "program": "dft", "known_error": "Those of linear gold(I) were 11 to 38% too small, and those of square-planar gold(III) up to 1.9 mm/s off, most of all where the measured one is near zero."}, "notes": ["Spin–orbit coupling is left out, which can move the gradients at and beside Au. In our tests it moved some heavy elements' by next to nothing, and Bi's in Bi₂Se₃ by over half."], "values": {"sites": {"Au": {"isomer_shift_mm_per_s": null, "quadrupole_splitting_mm_per_s": -0.78, "Vzz_1e21_V_per_m2": -7.37, "asymmetry": 0, "Vzz_axis": "along c"}}}, "structure": {"cell": {"a": 4.012, "c": 16.86}, "sites": [["Ag", "8g", 0, 0.5, 0.1278], ["Au", "2a", 0, 0, 0], ["Ga", "2b", 0, 0, 0.5], ["Ga", "4e", 0, 0, 0.2495]], "relaxed_in": "r²SCAN", "starting_structure": "a calculated one from the Alexandria database"}, "ground_state": {"method": "r²SCAN", "program": "dft", "energy_above_hull_meV_per_atom": 107, "magnetic_order": "none"}, "notes_on_the_results": {"notes": ["The parameters are for atoms at rest. Velocities are for the γ ray of 77.3 keV. The splitting has the sign of eQVzz, for the ground level's tabulated quadrupole moment Q of +547 mb (Stone, IAEA, INDC(NDS)-0833, 2021).", "At Au the isomer shift comes out as +2.02 mm/s.", "By Löwdin's projections in the DFT code, Au's d orbitals hold 9.69 electrons, and dxy + dx²−y² − (dxz + dyz)/2 − dz² is −0.06, with z along the axis of Vzz. These counts move charge from anions to cations, so they compare only between sites with like neighbours, and to about 0.03 electron. A positive imbalance makes Vzz more positive, but uneven p orbitals, which aren't counted, often outweigh it.", "The isomer shift is against a source in Pt, from the density at the nucleus by a straight line that is fitted to the measured shifts of 12 sites. It misses those by nearly a fifth of their range, so the shift isn't given as a value."]}, "run_times": {"this_property": ["r²SCAN single point with electric field gradients (8 atoms, 3,087 k-points): 1.8 min on 4 vCPUs (Intel Xeon).", "r²SCAN single point with electric field gradients on a coarser k-mesh as a check (8 atoms, 1,600 k-points): 18 s on 4 vCPUs (Intel Xeon).", "r²SCAN single point (8 atoms, 675 k-points): 45 s on 4 vCPUs (Intel Xeon).", "Together these used 12 vCPU-minutes."]}}